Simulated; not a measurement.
{"formula": "CaTaNbIr2", "space_group": "I-4m2", "property": "electric field gradients and quadrupole couplings", "method": {"name": "r²SCAN", "program": "dft", "known_error": "These runs use's own PAW data, which differ from the ground state's."}, "notes": ["The gradients are for atoms at rest. Vzz is the tensor's principal value of largest size. A coupling is the size of eQVzz/h, for the isotope's tabulated quadrupole moment Q (Stone, IAEA, INDC(NDS)-0833, 2021).", "Spin–orbit coupling is left out, which can move the gradients at and beside Ta and Ir. In our tests it moved some heavy elements' by next to nothing, and Bi's in Bi₂Se₃ by over half."], "caution": "Some of these results are doubtful; see the notes after them.", "values": {"sites": {"Ca": {"Vzz_1e21_V_per_m2": 1.25, "asymmetry": 0.0, "isotope": "43Ca", "quadrupole_coupling_size_MHz": 1.23, "highest_NQR_line_MHz": 0.264}, "Ta": {"Vzz_1e21_V_per_m2": 27.1, "asymmetry": 0.0, "isotope": "181Ta", "quadrupole_coupling_size_MHz": 2076, "highest_NQR_line_MHz": 445}, "Nb": {"Vzz_1e21_V_per_m2": 10.0, "asymmetry": 0.0, "isotope": "93Nb", "quadrupole_coupling_size_MHz": 77.5, "highest_NQR_line_MHz": 12.9}, "Ir": {"Vzz_1e21_V_per_m2": -26.9, "asymmetry": 0.07, "Vzz_axis": "along c (towards a neighbouring Ir)", "isotope": "191Ir", "quadrupole_coupling_size_MHz": 530, "highest_NQR_line_MHz": 265}}}, "structure": {"cell": {"a": 4.444, "c": 10.421}, "sites": [["Ca", "2a", 0, 0, 0], ["Ta", "2c", 0, 0.5, 0.25], ["Nb", "2d", 0, 0.5, 0.75], ["Ir", "4e", 0, 0, 0.3751]], "relaxed_in": "r²SCAN", "starting_structure": "a calculated one from the Open Quantum Materials Database"}, "ground_state": {"method": "r²SCAN", "program": "dft", "energy_above_hull_meV_per_atom": 2, "magnetic_order": "none"}, "notes_on_the_results": {"notes": ["By Löwdin's projections in the DFT code, Ir's d orbitals hold 7.89 electrons, and dxy + dx²−y² − (dxz + dyz)/2 − dz² is −0.03, with z along the axis of Vzz. These counts move charge from anions to cations, so they compare only between sites with like neighbours, and to about 0.03 electron. A positive imbalance makes Vzz more positive, but uneven p orbitals, which aren't counted, often outweigh it.", "The gradient at Ir is less sure than the known error says.", "At Ca, Ta and Nb, a coarser mesh of k-points may change the gradient by up to a quarter, or by 0.04 × 10²¹ V/m² where it is small."]}, "run_times": {"this_property": ["r²SCAN single point with electric field gradients (5 atoms, 4,000 k-points): 2.0 min on 4 vCPUs (Intel Xeon).", "r²SCAN single point with electric field gradients on a coarser k-mesh as a check (5 atoms, 1,944 k-points): 42 s on 4 vCPUs (Intel Xeon).", "r²SCAN single point (5 atoms, 864 k-points): 23 s on 4 vCPUs (AMD EPYC).", "Together these used 12 vCPU-minutes."]}}